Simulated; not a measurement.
{"formula": "CsBiMnCl6", "space_group": "P312", "property": "band gap", "method": {"name": "HSE06, without phonons or spin–orbit coupling, but for the values that name the coupling", "program": "dft", "known_error": "In our tests on 44 magnetic insulators of 3d metals, HSE06 missed the measured gap, mostly an edge of absorption, by 0.7 eV on average, and was usually too wide."}, "notes": ["The least direct gap is taken within one spin.", "HSE06's band edges were sought on its k-mesh, at points where the ground state's bands lie at or near their edges, and where its own levels pointed to a narrower gap. So a place that symmetry doesn't fix is usually taken from those bands, and is only rough.", "Excitations within a partly filled d shell can absorb light far below this gap.", "That is with the moments along c, and is only an estimate, since a magnet's band edges may be other states in the two methods.", "Coordinates of k are in the reciprocal axes of the conventional cell.", "The remaining notes are on the crystal's structure and ground state.", "r²SCAN+U+rVV10 can choose the wrong magnetic order, or give one to a crystal that really has none."], "caution": "The crystal's structure or ground state is in some doubt; see the notes after the results.", "values": {"band_gap_eV": 4.79, "gap_type": "indirect", "valence_top_at": "near k = (0.67, −0.33, 0.18)", "conduction_bottom_at": "A", "least_direct_gap_eV": 4.83, "least_direct_gap_at": "near k = (0, 0, 0.42)", "band_gap_with_spin_orbit_eV": 3.69, "sizes_of_the_largest_moments_within_atomic_spheres_μB": {"Mn": 4.51}}, "structure": {"cell": {"a": 6.84, "c": 7.598}, "sites": [["Cs", "1a", 0, 0, 0], ["Bi", "1d", "1/3", "2/3", 0.5], ["Mn", "1f", "2/3", "1/3", 0.5], ["Cl", "6l", 0.3822, 0.0188, 0.3017]], "relaxed_in": "r²SCAN+U+rVV10 (U = 1.7 eV on Mn)", "starting_structure": "a calculated one from the Alexandria database"}, "ground_state": {"method": "r²SCAN+U+rVV10", "program": "dft", "energy_above_hull_meV_per_atom": 38, "band_gap_eV": 4.08, "band_gap_with_spin_orbit_eV": 2.99, "magnetic_order": "ferromagnetic", "kind_of_order_is_decided_in_this_method": false}, "notes_on_the_results": {"notes": ["Both edges belong to the majority spin.", "The gap with spin–orbit coupling is HSE06's, less the 1.10 eV that the coupling takes from the gap in r²SCAN+U+rVV10 on this structure.", "The remaining notes are on the crystal's structure and ground state.", "The magnetic order is undecided, since the lowest states are too close to rank with confidence.", "The gap depends on the order: in r²SCAN+U+rVV10 and on the same k-points, another state, with opposed spins and no net moment, has a gap that is 0.06 eV wider."]}, "run_times": {"this_property": ["HSE06 single point with band energies (9 atoms, 3×3×3 k-mesh, bands at 7 k-points, spin-polarised): 48 s on 16 vCPUs (AMD EPYC)."]}}